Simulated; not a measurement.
{"step": "SiF(CH3)3* → Si(CH3)3* + F*", "face": "Mo(110)", "about": "Part of a network of reactions for the thermal atomic layer deposition of Mo on itself. The slab was cut from the crystal at rev-vdW-DF2's lattice (a = 3.149 Å), and is 6.7 Å thick, with its lowest 50% of atoms held. In rev-vdW-DF2's tests of this slab with Cl, CO and an adatom, a finer k-mesh than the energies' moved an energy of adsorption by up to 0.03 eV (1.5%), a wider cell (where the site was the same) by 0.02 eV (0.8%), and more held layers by 0.02 eV (0.9%), where the percentages are of those energies' mean size. ", "method": "Plane-wave PAW DFT in our DFT code. rev-vdW-DF2 made the structures and vibrations, from starts that learned potentials proposed, and r²SCAN+rVV10, optB88-vdW and RPBE are single points on those structures. optB88-vdW is close kin to rev-vdW-DF2, so their agreement shows little, and RPBE has no dispersion, so it binds large fragments too weakly. A star marks what is adsorbed. Each fragment is alone in its cell on a clean face, where a film that grows is crowded and rough. Energies are electronic, with no zero-point energy unless they say so. The slab is Mo64, with its lowest 32 atoms held, in a cell of 1.12 nm² by 25 Å, with a dipole correction. Its k-mesh is 2×2 shifted for structures and 3×3 for energies, which are extrapolated from a Gaussian smearing of 0.2 eV. Each energy had a search for lower electronic states. rev-vdW-DF2's also tested for a magnet, and the other methods have spin only where it found one. Wavenumbers are with the slab held still, so by the reduced mass the stretch of a bond to one of its atoms is too low, by up to about half where that atom is much the lighter. Reactants and products are each at their lowest found, and apart, from runs that aren't among those timed here. For a metal complex that any cycle doses, a whole silane, H2, O2, O3 and N2O, that is only among the forms in which it lands from the gas. Free molecules and solids were relaxed in rev-vdW-DF2 too, in cells and meshes of their own, and each method has one cutoff for them and the slab. Atoms count as bonded within 1.22 times the sum of their covalent radii plus 0.1 Å, and hollows of different stacking aren't told apart.", "search": "The learned potential PET-MAD began 18 scans and 40 guesses with the bonds half made, and refined the lowest, which it also tried at 24 other places. Another learned potential climbed from 32 copies of the lowest tops. DFT tried 3 of the lowest paths, and a lower one may exist. Moves between sites and conformers are taken to be faster than the step. One calculator jumped between all these structures, which is the likely cause of any warning on its trajectory's energy.", "known_errors": ["Against 15 barriers of small molecules on Ru, Rh, Ir and NiAl, derived from measurements (three are those of functionals that match molecular beams, one of them RPBE), the mean absolute error was 0.41 eV (46% of the mean size) in rev-vdW-DF2, 0.50 (55%) in r²SCAN+rVV10, 0.35 (39%) in optB88-vdW and 0.16 (18%) in RPBE. On average rev-vdW-DF2 put the 7 from the gas 0.56 eV (77%) too low, the 5 splittings on the surface 0.29 eV (31%) too low and the 3 recombinations 0.28 eV (22%) too high. In rev-vdW-DF2, 29 differences between them of over 0.2 eV (0.87 on average) were 58% off, and 86% had the right sign. So rev-vdW-DF2 missed our pass mark (0.2 eV and 25%, with differences under 50% off and 85% right in sign). RPBE met it. Trends between faces are barely tested. No measured case had a halogen, a precursor or a large ligand, or was on Mo or a silicide.", "A random 162 steps were searched again on PET-MAD alone, about three times as hard and from another seed. In rev-vdW-DF2 its top was over 0.1 eV lower (about 14% of a typical barrier) in 24, and that much higher in 11. Only 10 of the lower ones were converged saddles that lead to the products, and those were at most 0.5 eV lower.", "As a test of the program alone, VASP made r²SCAN+rVV10 single points on the same structures for 1099 steps of smaller fragments without spin. Its barriers differed from our DFT code's by a mean 0.004 eV (0.6% of their mean size), and by at most 0.03."], "outcome": "The top is a saddle that was converged on DFT's forces, with a negative curvature along its mode. DFT relaxations from its two sides gave the structures before and after it. Those could stop at 0.05 eV/Å, so either may be a shelf and no true minimum.", "top_above_the_reactants_eV": {"rev-vdW-DF2": 0.63, "r²SCAN+rVV10": 0.58, "optB88-vdW": 0.75, "RPBE": 1.13, "range": "0.55 eV, 71% of their mean size (0.17 eV without RPBE)"}, "top_above_the_free_molecule_eV": {"rev-vdW-DF2": 0.09, "r²SCAN+rVV10": -0.11, "optB88-vdW": 0.11, "RPBE": 1.29, "range": "1.40 eV, 350% of their mean size (0.22 eV without RPBE)", "signs": "differ"}, "reaction_energy_eV": {"rev-vdW-DF2": -0.56, "r²SCAN+rVV10": -0.68, "optB88-vdW": -0.4, "RPBE": 0.05, "range": "0.73 eV, 173% of their mean size (0.28 eV without RPBE)", "signs": "differ, but only by RPBE's"}, "rates": {"about": "By transition-state theory, at kT/h over the highest in free energy of the top and the two sides, with no tunnelling, diffusion or count of equivalent paths. Where two fragments meet, a constant is per site, and is to be multiplied by both coverages. The adsorbate's atoms vibrate harmonically on a rigid slab, with imaginary modes and those under 50 cm⁻¹ raised to that, which understates the entropy of what is loosely bound.", "°C": [200, 300, 400], "forward": {"rev-vdW-DF2_zero_point_change_to_the_top_eV": -0.06, "rev-vdW-DF2_prefactor_over_the_top_at_300_°C_per_s": "8.3e+10", "log10_rate_constant_per_s": {"rev-vdW-DF2": [4.8, 5.9, 6.6], "r²SCAN+rVV10": [5.4, 6.3, 7.0], "optB88-vdW": [3.5, 4.8, 5.7], "RPBE": [-0.5, 1.5, 2.9], "range": [5.9, 4.8, 4.1], "range_without_RPBE": [1.9, 1.5, 1.3]}}, "backward": {"rev-vdW-DF2_zero_point_change_to_the_top_eV": 0.01, "rev-vdW-DF2_prefactor_over_the_top_at_300_°C_per_s": "4.6e+12", "log10_rate_constant_per_s": {"rev-vdW-DF2": [-0.1, 2.1, 3.7], "r²SCAN+rVV10": [-0.9, 1.5, 3.1], "optB88-vdW": [0.3, 2.5, 4.0], "RPBE": [1.1, 3.1, 4.6], "range": [2.0, 1.6, 1.5], "range_without_RPBE": [1.2, 1.0, 0.9]}}, "from_the_gas": {"about": "Of an ideal gas that is trapped at every collision, and then either leaves or takes this step, on 15 sites a nm².", "collisions_per_site_and_s_at_10_Pa": [8400.0, 7600.0, 7100.0], "log10_chance_per_collision": {"rev-vdW-DF2": [-5.7, -5.5, -5.3], "r²SCAN+rVV10": [-3.6, -3.8, -3.9], "optB88-vdW": [-5.9, -5.7, -5.5], "RPBE": [-18.6, -16.1, -14.3], "range": [15.0, 12.3, 10.4], "range_without_RPBE": [2.3, 1.9, 1.6]}}}, "in_rev-vdW-DF2": {"apart": {"SiF(CH3)3*": "F to 1 Mo", "Si(CH3)3*": "C to 1 Mo (×2); H to 1 Mo (×2); Si to 3 Mo", "F*": "F to 3 Mo"}, "along_the_path": {"before": {"eV_against_the_top_on_the_structures_mesh": -0.6, "parting_Si5–F14_Å": 1.67, "bonded": "F to 1 Mo"}, "top": {"eV_against_the_top_on_the_structures_mesh": 0.0, "parting_Si5–F14_Å": 1.76, "bonded": "C to 1 Mo; H to 1 Mo; Si to 2 Mo; F to 1 Mo"}, "after": {"eV_against_the_top_on_the_structures_mesh": -0.92, "parting_Si5–F14_Å": 3.0, "bonded": "C to 1 Mo; Si to 3 Mo; F to 3 Mo"}}, "at_the_top": {"bonds_to_the_slab_Å": {"C1–Mo(s)": [2.58], "H2–Mo(s)": [2.04], "Si5–Mo(s)": [2.96, 3.11], "F14–Mo(s)": [2.21]}, "own_bonds_Å": {"C1–H2": 1.15, "C1–Si5": 1.93, "Si5–C6": 1.89, "Si5–C10": 1.89, "Si5–F14": 1.76}, "bader_charge_e": -0.38, "bader_charges_e": {"C1": -0.75, "Si5": 2.6, "C6": -0.74, "C10": -0.67, "F14": -0.88}, "work_function_eV": {"clean": 4.84, "with_it": 4.16}, "d_band_centre_of_the_bonded_atoms_when_clean_eV": -0.21, "largest_move_of_a_slab_atom_Å": 0.14, "wavenumbers_cm-1": "126i 30 68 79 107 158 188 208 220 225 243 256 331 366 458 590 632 654 677 735 745 784 811 843 1239 1254 1278 1289 1317 1404 1412 1414 1424 2371 2650 2930 2932 2936 3005 3007 3015 3020", "structure_Å": "C1 0.00 0.00 2.64; H2 -0.50 0.50 1.74; H3 -0.87 -0.40 3.20; H4 0.43 0.86 3.18; Si5 1.38 -1.35 2.74; C6 3.08 -0.58 2.96; H7 3.79 -1.35 3.31; H8 2.99 0.19 3.75; H9 3.62 -0.02 2.15; C10 0.89 -2.02 4.44; H11 1.66 -2.69 4.85; H12 -0.05 -2.60 4.37; H13 0.72 -1.20 5.16; F14 1.74 -2.98 2.20; Mo(s) 0.35 -0.42 0.13; Mo(s) 1.16 -2.91 0.07"}}, "notes": ["SiF(CH3)3* is taken as it lands from the gas, with no full bond from its Si to the slab. A form with one may be much lower, and may be the one in which it lands on another face.", "In RPBE the reactant lies above the free molecule at this structure, so that method's rates here mean little."], "run_times": ["a search for a fragment's poses with the learned potential PET-MAD (78 atoms): 459 s on 16 vCPUs (AMD EPYC).", "a search for a step's saddles with the learned potential PET-MAD (78 atoms): 933 s on 16 vCPUs (Intel Xeon).", "rev-vdW-DF2 search for a saddle and its ends in our DFT code, with the learned potential PET-MAD choosing the steps, 2 runs (78 atoms): 794 to 1,955 s each on 16 vCPUs (AMD EPYC, Intel Xeon).", "rev-vdW-DF2 relaxation of a slab in our DFT code (64 atoms): 29 s on 16 vCPUs (AMD EPYC).", "rev-vdW-DF2 single point on a slab in our DFT code, with a search for lower electronic states, 3 runs (64 to 78 atoms): 20 to 443 s each on 16 vCPUs (AMD EPYC).", "r²SCAN+rVV10 single point on a slab in our DFT code, with a search for lower electronic states, 2 runs (64 to 78 atoms): 166 to 320 s each on 16 vCPUs (AMD EPYC, Intel Xeon).", "optB88-vdW single point on a slab in our DFT code, with a search for lower electronic states, 2 runs (64 to 78 atoms): 41 to 207 s each on 16 vCPUs (AMD EPYC, Intel Xeon).", "RPBE single point on a slab in our DFT code, with a search for lower electronic states, 2 runs (64 to 78 atoms): 45 to 52 s each on 16 vCPUs (AMD EPYC).", "searches for saddles and their ends with a learned potential, and not DFT (78 atoms): 28 s on one shared H100.", "rev-vdW-DF2 force constants of an adsorbate by finite differences in our DFT code, 3 runs (78 atoms): 470 to 1,008 s each on 16 vCPUs (AMD EPYC, Intel Xeon)."]}